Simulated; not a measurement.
{"formula": "BaIn2O4", "space_group": "P2_1/c", "property": "point defect", "of": {"defect": "O vacancy", "site": ["O", "4e", 0.0914, 0.6948, 0.4463]}, "method": {"name": "HSE06 supercell at one k-point, with the atoms relaxed from where r²SCAN left them after a search in PBEsol, and corrected for its size, with r²SCAN's changes of energy in a larger supercell of 224 atoms", "program": "VASP 6.6.1, with our DFT code for the band gap and the permittivities, and pydefect 0.10.1 for the correction", "known_error": "Seven anion vacancies' levels were 0.5 eV from measured ones on average; those tests had no larger supercell and no relaxation in the hybrid."}, "notes": ["An element's sites are numbered in the order in which the structure lists them.", "The remaining notes are on the crystal's structure and ground state.", "The gap of an oxide of Zn, Cd, In or tetravalent Sn in r²SCAN is often half the real one."], "caution": "Some of these results are doubtful; see the notes after them.", "values": {"host_band_gap_eV": 2.78, "stable_charges": null, "transition_levels": [{"charges": "+2/0", "above_valence_band_eV": null, "below_conduction_band_eV": null}]}, "structure": {"cell": {"a": 10.424, "b": 5.847, "c": 14.478, "beta": 110.06}, "sites": [["Ba", "4e", 0.0799, 0.2438, 0.4384], ["Ba", "4e", 0.2461, 0.7436, 0.3092], ["In", "4e", 0.0821, 0.2433, 0.1864], ["In", "4e", 0.2729, 0.7496, 0.5701], ["In", "4e", 0.3784, 0.2457, 0.6929], ["In", "4e", 0.4445, 0.2462, 0.4462], ["O", "4e", 0.0089, 0.0175, 0.2677], ["O", "4e", 0.0914, 0.6948, 0.4463], ["O", "4e", 0.1881, 0.0419, 0.6149], ["O", "4e", 0.2155, 0.5069, 0.6543], ["O", "4e", 0.2833, 0.2025, 0.8168], ["O", "4e", 0.367, 0.5755, 0.9803], ["O", "4e", 0.419, 0.0523, 0.065], ["O", "4e", 0.4614, 0.5958, 0.1917]], "relaxed_in": "r²SCAN", "starting_structure": "a calculated one from the Materials Project"}, "ground_state": {"method": "r²SCAN", "program": "our DFT code", "energy_above_hull_meV_per_atom": 20, "magnetic_order": "none"}, "notes_on_the_results": {"notes": ["Charges from +2 to 0 were calculated, in a supercell of 112 atoms whose images lie 11.7 Å apart. There, at one mean-value k-point, away from Γ, VASP relaxed 18 defect structures with PBEsol, and then, with r²SCAN, the best at each charge that the defect held. A relaxation stops, often at its first step in the second functional, once it is predicted to gain under 4 meV more in the first or 8 meV in the second, and that gain is counted. One that runs out of steps may have up to 50 meV left. The size correction (after Kumagai and Oba) uses a static permittivity of 16 to 33 by axis. Each of three sites of O had its own search through the charges. The numbers here are for the site O2, on which the defect costs least in r²SCAN, to within 0.1 eV, in mid-gap. Of the eight sites that O has, only three were calculated.", "VASP then relaxed the perfect cell and three of the defect's structures in HSE06, on the same lattice. The perfect cell's atoms moved by up to 0.03 Å, which gained 0.05 eV, and the defect's structures were given the same moves beforehand. The valence-band top is the perfect cell's highest level, moved by r²SCAN's step from its k-point to the true top. The gap of 2.78 eV is HSE06's by our DFT code on r²SCAN's structure, plus the 0.07 eV by which relaxing widened it at the cell's k-point.", "With r²SCAN, VASP also relaxed the states that are stable or nearly so in a larger supercell, of 224 atoms whose images lie 14.7 Å apart, and corrected them likewise. That changed their energies by +0.04 eV at +2, +0.03 eV at +1 and +0.06 eV at 0. HSE06 wasn't run in that cell, and its energies at those charges are given the same changes.", "As the Fermi level rises through the gap, the defect's charge seems to go from +2 to 0. (+2/0) isn't settled: at a charge of +1, the study in r²SCAN, with self-interaction taken out, traps its electron, and the hybrid binds it less than that study does, and by under 0.6 eV if at all, starting from a structure from that study. Whatever that state's energy, the charges +2 and 0 cross 2.58 eV above the valence-band top and 0.20 eV below the conduction-band bottom. The charge of 0 may not be stable at all, since the state at a charge of +1 may lie lower. No negative state was found to be stable in the gap.", "Counting from the valence-band top, the study from r²SCAN's energies, in HSE06's gap of 2.71 eV on r²SCAN's structure, has (+2/+1) at 2.38 eV; (+1/0) at 2.58 eV. That study's energy at a charge of +1 isn't plain r²SCAN's, whose self-interaction tends to spread a carrier. The trapped electron's energy is taken from its orbital, as calculated in the same structure without that carrier. Not all of that study's levels are settled.", "At a charge of +2, its 2 nearest In (at first 2.15 Å away) move about 0.35 Å outwards. At a charge of 0, its 2 nearest In (at first 2.15 Å away) move by 0.3 to 0.7 Å inwards.", "The defect's own relaxation in HSE06 gained 0.03 eV at +2 and 0.04 eV at 0. With self-interaction taken out, the study in r²SCAN traps an electron 0.32 eV from the conduction-band bottom, at a charge of +1. Methods can differ by half an eV or more on such a carrier, even on one structure.", "No run was made at a negative charge, since the search stops where PBEsol shows no level of the defect's own for more electrons, so such a state isn't ruled out.", "The levels on the other sites are only for information, and are from r²SCAN's energies in the first supercell, counted from HSE06's valence-band top. On O4 it costs 0.29 eV more in mid-gap, and has (+2/0) unsettled at 2.27 eV. On O8 it costs 0.23 eV more in mid-gap, and has (+2/0) unsettled at 2.26 eV. Another site is within 0.1 eV of the cheapest somewhere in the gap, and its donor and deepest levels may differ from the reported site's by over 0.25 eV, so the real crystal may have both sites' levels. So a lower state on another site may have been missed.", "These further numbers aren't settled. A state at a charge of +1 isn't counted, since a carrier is bound less than in r²SCAN with its self-interaction taken out. If it is counted, then by HSE06's own states, at +2, +1 and 0, the metastable (+2/+1) lies 0.01 eV below the conduction-band bottom.", "The study in r²SCAN has these doubts, which the hybrid hasn't tested. A separate search, for the crystal's neutral vacancies, which our DFT code relaxed from a learned potential's guesses, found this defect lower without the larger supercell, with a formation energy at the valence-band top of 0.57 eV at a charge of 0, though perhaps on another site. So a stable charge or a level may be missing or wrong here.", "HSE06 often makes so wide a gap too narrow, by a few tenths of an eV or, in the widest, by over 2 eV, so levels may lie further from one edge or both than is given, and one just inside the true gap may be missed.", "The remaining notes are on the crystal's structure and ground state.", "The crystal lies 20 meV per atom above another structure of this formula, one from OQMD in space group P2_1/m."]}, "run_times": {"this_property": ["Our DFT code, r²SCAN single point (56 atoms, 12 k-points): 59 s on 4 vCPUs (Intel Xeon Platinum 8124M).", "Our DFT code, HSE06 single point with band energies (56 atoms, 12 k-points, bands at 7 k-points): 13 min on 32 vCPUs (Intel Xeon).", "Our DFT code, r²SCAN single point with band energies (56 atoms, 30 k-points, bands at 4 k-points): 38 s on 4 vCPUs (Intel Xeon 6975P-C).", "Our DFT code, r²SCAN DFPT Γ-point phonons, permittivity and Born charges with their ground state (56 atoms, 18 k-points, further k-points of its own for the field's response): 10 min on 16 vCPUs (AMD EPYC).", "pydefect, finite-size charge corrections, 35 runs: 2 to 9 s each on 4 vCPUs, summing to 2.1 min.", "Its runs, timed or not, include those on the perfect crystal, and the semilocal search for the defect's structures."]}}